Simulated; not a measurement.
{"formula": "WNi12Ge3", "space_group": "P4/mmm", "property": "optical response and colour of a metal", "method": {"name": "r²SCAN", "program": "dft", "known_error": "In our tests on 21 metals, its reflectance near 633 nm missed the measured one by 4 percentage points in the median, but by 19 to 28 in copper, TiN and AuAl₂, and in an earlier test by 38 in VN."}, "notes": ["The spectrum is that of independent particles, without local fields or spin–orbit coupling. The free electrons' damping isn't calculated, but taken as 0.1 eV. The transitions between bands are smeared by 0.1 eV, and their lifetimes, which would smooth peaks and dips, are left out.", "A reflectance is a flat surface's at normal incidence, and the colour is that of its mirror reflection in daylight. They and ε are means over polarisations. The film is free-standing and has that mean ε, and the sunlight is AM1.5G. The sphere is far smaller than the wavelength, and a value for a range is a mean over photon energy.", "The lowest plasmon is taken as the first energy at which ε₁ rises through zero with an ε₂ under 2, or under 5 if that zero is sharp. The strongest peak of energy loss can lie far higher. Over 8 eV ε₁ often grazes zero, so the plasmon can be many eV wide, and another zero could have counted. Its energy hasn't been tested against measurement."], "values": {"unscreened_plasma_energy_of_free_electrons_eV": 2.44, "least_unscreened_plasma_energy_over_polarisations_eV": 1.37, "polarisation_of_plasmon_and_onset": "across c", "lowest_plasmon_eV": 18.37, "interband_onset_eV": null, "reflectance_percent": {"450 nm": 57, "550 nm": 61, "633 nm": 67, "650 nm": 68}, "permittivity_at_633_nm": {"ε1": -11, "ε2": 30}, "interband_ε2": {"0.5 eV": 45, "0.75 eV": 48, "1 eV": 51, "1.25 eV": 59, "1.5 eV": 52, "2 eV": 28, "3 eV": 15, "5 eV": 8.9}, "plasmonic_quality_−ε1/ε2_at_633_nm": 0.37, "colour_CIELAB": {"L*": 83, "a*": 1, "b*": 4, "C*": 4}, "sunlight_absorbed_by_an_opaque_piece_percent": 36, "daylight_through_a_10_nm_film_percent": 18, "width_of_hyperbolic_range_eV": 0.0, "absorption_of_a_small_sphere_in_water_um2_per_um3": {"400 to 700 nm": 13, "700 to 1350 nm": 2.6}, "mean_interband_ε2_from_800_to_2500_nm": 51}, "structure": {"cell": {"a": 3.552, "c": 14.202}, "sites": [["W", "1a", 0, 0, 0], ["Ni", "1c", 0.5, 0.5, 0], ["Ni", "1d", 0.5, 0.5, 0.5], ["Ni", "2h", 0.5, 0.5, 0.2505], ["Ni", "4i", 0, 0.5, 0.1257], ["Ni", "4i", 0, 0.5, 0.3759], ["Ge", "1b", 0, 0, 0.5], ["Ge", "2g", 0, 0, 0.2562]], "relaxed_in": "r²SCAN", "starting_structure": "a calculated one from the Alexandria database"}, "ground_state": {"method": "r²SCAN", "program": "dft", "energy_above_hull_meV_per_atom": 26, "magnetic_order": "none"}, "notes_on_the_results": {"notes": ["The free electrons' plasma energy is 2.44 eV (2.8 across c and 1.4 along c). The plasmon is given for light polarised across c, where the crystal conducts best. That polarisation's ε₁ first rises through zero at 0.43 eV, but with an ε₂ of 54 that is too damped to count as a plasmon. The lowest zero that is sharp, or has little loss, is the plasmon at 18.37 eV.", "Up to 8 eV, the mean ε₂ of the transitions between bands has a local peak of 59 at 1.3 eV. For light polarised across c, the ε₂ of the transitions between bands is already over 1 at 0.3 eV, the lowest energy that is looked at, so no onset is given. A clear window, in which it stays under 1 just above the plasmon, is looked for only where the plasmon lies under 5 eV.", "At 633 nm, depending on the polarisation, it reflects 69% across c and 64% along c, a contrast of 5 points.", "The absorption of a small sphere of it in water has no strong, clear peak between 0.5 and 5 eV, but rises to 54 μm² per μm³ by 5 eV. The sphere's plasmon needs ε₁ near −3.5 and a small ε₂.", "From 5.13 eV to 5.39 eV, ε₁ is negative for one polarisation and positive for another, and that is the widest of several such stretches. But to count as hyperbolic it has to be larger in size than ε₂ in both, and no such range is 0.05 eV wide. Within that stretch it comes nearest at 5.28 eV, where ε is 0.58 + 8.5i across c and −1.3 + 9.5i along c."]}, "run_times": {"this_property": ["r²SCAN single point with independent-particle optics (16 atoms, 324 k-points, 162-point k-mesh for the optics, 263 bands, k·p interpolation between the k-points): 2.4 min on 4 vCPUs (AMD EPYC)."]}}